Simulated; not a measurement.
{"formula": "CrThS3", "space_group": "Pnma", "property": "magnetic ground state among collinear orders", "method": {"name": "r²SCAN", "program": "dft", "known_error": "On insulators without a U in our tests, it told rightly whether a magnet has a net moment or is an antiferromagnet in 124 of 135, missed measured ordered moments by 0.4 μB on average, and gave an order to 9 of 22 that really have none. Its competing phases and elements may have used one too. Put on one zero, their energies agreed within 0.13 meV per atom in nine of ten, but about one magnetic run in fifty ended in another state."}, "notes": ["The moments are spins alone, and a site's is that within a sphere whose radius is about 0.4 of its atom's shortest bond.", "The values with spin–orbit coupling rest on a further run, with no atom moved and the spins started along c. All the others leave it out."], "caution": "Some of these results are doubtful; see the notes after them.", "values": {"magnetic_order": "antiferromagnetic", "kind_of_order_is_decided_in_this_method": true, "net_moment_μB_per_formula_unit": 0.0, "site_moments_μB": {"Cr": [3.26, -3.26]}, "with_spin_orbit": {"sizes_of_spin_moments_μB": {"Cr": 3.26}}, "without_it_on_the_same_k_points": {"sizes_of_spin_moments_μB": {"Cr": 3.26}}, "list_of_orders": [{"order": "the ground state's order (spins opposed in none of the Cr–Cr pairs at 4.46 Å, half at 4.87 Å, none at 6.26 Å and all at 7.47 Å)", "energy_meV_per_magnetic_atom": -7.9}, {"order": "spins opposed in none of the Cr–Cr pairs at 4.46 Å, half at 4.87 Å, all at 6.26 Å and all at 7.47 Å", "energy_meV_per_magnetic_atom": -5.8}, {"order": "spins opposed in half of the Cr–Cr pairs at 4.46 Å, half at 4.87 Å, none at 6.26 Å and all at 7.47 Å", "energy_meV_per_magnetic_atom": -3.8}, {"order": "spins opposed in none of the Cr–Cr pairs at 4.46 Å, half at 4.87 Å, all at 6.26 Å and none at 7.47 Å", "energy_meV_per_magnetic_atom": -3.6}, {"order": "parallel spins", "energy_meV_per_magnetic_atom": 0}, {"order": "spins opposed in all of the Cr–Cr pairs at 4.46 Å, half at 4.87 Å, none at 6.26 Å and all at 7.47 Å", "energy_meV_per_magnetic_atom": 0.1}]}, "structure": {"cell": {"a": 7.478, "b": 8.921, "c": 6.239}, "sites": [["Cr", "4a", 0, 0, 0], ["Th", "4c", 0.1166, 0.25, 0.452], ["S", "4c", 0.4599, 0.25, 0.6352], ["S", "8d", 0.1673, 0.5567, 0.6757]], "relaxed_in": "r²SCAN", "starting_structure": "a calculated one from the Materials Project"}, "ground_state": {"method": "r²SCAN", "program": "dft", "energy_above_hull_meV_per_atom": 0}, "notes_on_the_results": {"notes": ["By their coarse meshes of k-points, the list's energies can be several meV off.", "Spins are parallel out to 4.46 Å, and opposed in half of the Cr–Cr pairs at 4.87 Å and in none at 6.24 Å. The spins form (100) layers 3.7 Å apart, two up and two down.", "This is the lowest state found from 17 collinear starts. The list's distances and energies, per Cr, are from rougher runs with fewer k-points, on the structure relaxed from parallel spins. With the two compared states relaxed and with the full k-points, this state lies 10.3 meV per Cr below parallel spins. The list leaves out further states, from −3.3 up.", "In its magnetic order, a distortion shifts atoms by up to 0.03 Å, which is averaged out in the structure that is given. Before that averaging, Cr has 6 S (4 at 2.40 to 2.44 and 2 at 2.74 to 2.79 Å).", "Without a U, the gap in r²SCAN of a compound with moments on an open d shell can be several times too narrow."]}}